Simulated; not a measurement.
{"formula": "KAg2MoBr8", "space_group": "P-1", "property": "band gap", "method": {"name": "HSE06, without phonons or spin–orbit coupling", "program": "dft", "known_error": "In our one test on a magnet of a 4d or 5d metal HSE06's gap was about 2 eV wider than the measured one, and in 44 magnetic insulators of 3d metals it missed by 0.7 eV on average."}, "notes": ["The least direct gap is taken within one spin.", "An atomic sphere holds only a third to three quarters of a 4d or 5d ion's spin.", "Coordinates of k are in the reciprocal axes of the conventional cell.", "The remaining notes are on the crystal's structure and ground state.", "r²SCAN+U+rVV10 can choose the wrong magnetic order, or give one to a crystal that really has none."], "caution": "Some of these results are doubtful; see the notes after them.", "values": {"band_gap_eV": 0.16, "gap_type": "between opposite spins", "valence_top_at": "zone-boundary point k = (0.5, 0, 0.5)", "conduction_bottom_at": "zone-boundary point k = (0, 0.5, 0.5)", "least_direct_gap_eV": 0.63, "least_direct_gap_at": "zone-boundary point k = (0, 0.5, 0.5)", "sizes_of_the_largest_moments_within_atomic_spheres_μB": {"Mo": 1.57, "Br": 0.28}}, "structure": {"cell": {"a": 6.859, "b": 6.213, "c": 8.192, "alpha": 78.77, "beta": 85.12, "gamma": 83.43}, "sites": [["K", "1a", 0, 0, 0], ["Ag", "2i", 0.4604, 0.4984, 0.7519], ["Mo", "1g", 0, 0.5, 0.5], ["Br", "2i", 0.0512, 0.5795, 0.792], ["Br", "2i", 0.1707, 0.8387, 0.3589], ["Br", "2i", 0.3448, 0.2681, 0.5235], ["Br", "2i", 0.5002, 0.7865, 0.945]], "relaxed_in": "r²SCAN+U+rVV10 (U = 2.7 eV on Mo)", "starting_structure": "a calculated one from the Alexandria database"}, "ground_state": {"method": "r²SCAN+U+rVV10", "program": "dft", "energy_above_hull_meV_per_atom": 68, "band_gap_eV": 0.0, "magnetic_order": "ferromagnetic", "kind_of_order_is_decided_in_this_method": false}, "notes_on_the_results": {"notes": ["The valence top is in the minority spin, and the conduction bottom in the other.", "HSE06's run for the gap ends with other moments than the ground state's: the net moment per formula unit goes from 2.55 to 1.00 μB.", "The remaining notes are on the crystal's structure and ground state.", "The crystal's relaxation moved far from the starting structure.", "The magnetic order is undecided, since the lowest states are too close to rank with confidence.", "The crystal comes out as a metal with its U, which suits insulators: a U favours moments, and an order of charges or orbitals that would open a gap can be missed."]}, "run_times": {"this_property": ["HSE06 single point with band energies, 3 runs (12 atoms, 48 k-points, spin-polarised): from 84 s (bands at 7 k-points) to 91 s (bands at 10 k-points) on 32 vCPUs (Intel Xeon), summing to 4.4 min.", "PBEsol+U single point, 6 runs (12 atoms, 12 k-points, spin-polarised): 11 to 17 s each on 4 vCPUs (Intel Xeon), summing to 92 s.", "PBEsol+U search for the lowest filling of the orbitals (12 atoms, 12 k-points, spin-polarised, light settings): 28 s on 4 vCPUs (Intel Xeon).", "Together these used 2.5 vCPU-hours."]}}